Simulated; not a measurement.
{"formula": "Ca5(BO3)3F", "space_group": "Cm", "property": "an insulator's quasiparticle gap, as photoemission measures it", "method": {"name": "G₀W₀, starting from the crystal as relaxed in r²SCAN", "program": "dft", "settings": {"start": "r²SCAN"}, "as_run": ["G₀W₀ from r²SCAN, by the DFT code, on the structure that r²SCAN relaxed in the DFT code, with the screening's full dependence on frequency and without spin–orbit coupling or phonons."], "by_quantity": ["band gap, least direct gap: G₀W₀ from r²SCAN"], "in_general": "One step of many-body perturbation theory corrects a starting functional's band edges for screened exchange and correlation. Excitons, phonons and spin–orbit coupling, which usually lower absorption edges, are left out. Started from r²SCAN it averaged 0.1 eV above 24 simple solids' measured gaps, and started from HSE06 0.3, scattering by 0.2. From r²SCAN, shallow filled d levels left gaps too narrow, by 1.4 eV in CuCl and 0.5 in ZnO, probably partly because our basis is incomplete. The DFT code calculates the quasiparticle levels. Our own scripts extrapolate them in plane waves and k-points, interpolate the corrections onto the crystal's denser bands, and for heavy atoms may estimate spin–orbit coupling from its effect in r²SCAN."}, "notes": ["G₀W₀ from r²SCAN, by the DFT code, on the structure that r²SCAN relaxed in the DFT code, with the screening's full dependence on frequency and without spin–orbit coupling or phonons."], "structure": {"cell": {"a": 8.122, "b": 16.041, "c": 3.534, "beta": 100.77}, "sites": [["Ca", "2a", 0, 0, 0], ["Ca", "4b", 0.112, 0.3824, 0.2933], ["Ca", "4b", 0.235, 0.1783, 0.6357], ["B", "2a", 0.3542, 0, 0.6758], ["B", "4b", 0.4194, 0.304, 0.0495], ["O", "2a", 0.1822, 0, 0.5869], ["O", "4b", 0.0569, 0.1453, 0.06], ["O", "4b", 0.2639, 0.3272, 0.8476], ["O", "4b", 0.4321, 0.2282, 0.2368], ["O", "4b", 0.4413, 0.0742, 0.7212], ["F", "2a", 0.7952, 0, 0.3928]], "relaxed_in": "r²SCAN", "starting_structure": "a measured one from the Crystallography Open Database"}, "values": {"band_gap_by_G₀W₀_from_r²SCAN_in_eV": 7.32, "least_direct_gap_by_G₀W₀_from_r²SCAN_in_eV": 7.32, "excess_of_the_least_direct_gap_over_the_band_gap_by_G₀W₀_from_r²SCAN_in_eV": 0}, "notes_on_the_results": {"notes": ["Band gap by G₀W₀: 7.32 eV, direct, at Γ. Other k-points, in another valley or along a flat band, lie so near an edge in energy that whether the gap is direct is too close to tell. Taken at face value, the valence band is 0.04 eV lower at a point near k = (0.33, 0, −0.2) than at Γ. Here k is in the reciprocal axes of the conventional cell.", "In r²SCAN, G₀W₀'s two edge states lie 4.91 eV apart. With bare exact exchange in place of r²SCAN's exchange and correlation they would lie 14.6 eV apart, so screening takes back 7.2 eV. The quasiparticles' weights Z are 0.80 at the top and 0.87 at the bottom.", "Convergence: 24 k-points, with the screening and the empty bands cut off at 100 eV, give an unconverged 6.68 eV. Extrapolating the mesh, from 16 and 24 points, changes that by −0.01 eV. Extrapolating the basis, by runs with harder PAW files and cutoffs of up to 260 eV on a coarser mesh, and by a remainder that is fitted to higher cutoffs in small cells, changes it by +0.65 eV. The numerical error is about ±0.10 eV, mostly from the basis."], "on_the_method": {"caveats": ["The numerical error is about ±0.10 eV, mostly from the basis."], "uncertainty_of_the_calculation": {"band gap": "0.1 eV"}}}, "run_times": {"this_calculation": ["G₀W₀@r²SCAN quasiparticle energies with their ground state, 4 runs (18 atoms): from 8 s (3 k-points, 574 bands, 100 eV screening cutoff) to 39 s (3 k-points, 1,148 bands, 165 eV screening cutoff) on 4 vCPUs (AMD EPYC), summing to 1.7 min.", "G₀W₀@r²SCAN quasiparticle energies with their ground state, 2 runs (18 atoms): 24 s (24 k-points, 574 bands, 100 eV screening cutoff) and 49 s (3 k-points, 2,213 bands, 260 eV screening cutoff) on 16 vCPUs.", "r²SCAN single point with band energies (18 atoms, 48 k-points, bands at 10 k-points): 13 s on 4 vCPUs (AMD EPYC).", "Together these used 27 vCPU-minutes."]}}